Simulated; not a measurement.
{"formula": "CsSbF4", "space_group": "Pbam", "property": "band gap", "method": {"name": "HSE06, without phonons or spin–orbit coupling, but for the values that name the coupling", "program": "dft", "known_error": "In our tests on ten ionic halides to which it gave 4 to 6 eV, HSE06 was 1.1 to 2.6 eV narrower than the measured band gap."}, "notes": ["The change that spin–orbit coupling makes to the gap is from HSE06 made self-consistent with it.", "Coordinates of k are in the reciprocal axes of the conventional cell."], "values": {"band_gap_eV": 5.84, "gap_type": "direct", "valence_top_at": "Γ", "conduction_bottom_at": "Γ", "least_direct_gap_eV": 5.84, "band_gap_with_spin_orbit_eV": 5.79, "least_direct_gap_with_spin_orbit_eV": 5.79}, "structure": {"cell": {"a": 9.624, "b": 15.711, "c": 6.342}, "sites": [["Cs", "4g", 0.0913, 0.1156, 0], ["Cs", "4h", 0.1391, 0.7622, 0.5], ["Sb", "4g", 0.0288, 0.3712, 0], ["Sb", "4h", 0.2133, 0.499, 0.5], ["F", "4g", 0.1124, 0.7181, 0], ["F", "4h", 0.1629, 0.0968, 0.5], ["F", "8i", 0.11, 0.2949, 0.2237], ["F", "8i", 0.1238, 0.5856, 0.2441], ["F", "8i", 0.159, 0.9527, 0.2797]], "relaxed_in": "r²SCAN", "starting_structure": "a measured one from the Crystallography Open Database"}, "ground_state": {"method": "r²SCAN", "program": "dft", "energy_above_hull_meV_per_atom": 0, "band_gap_eV": 5.09, "band_gap_with_spin_orbit_eV": 5.04, "magnetic_order": "none"}, "notes_on_the_results": {"notes": ["The valence bands are as high at the zone-boundary point k = (0.5, 0, 0), to within 0.01 eV."]}, "run_times": {"this_property": ["HSE06 single point with band energies, 2 runs (48 atoms, 6 k-points): 3.9 min (bands at 1 k-point) and 5.5 min (bands at 3 k-points) on 32 vCPUs (AMD EPYC).", "HSE06+SOC single point with band energies (48 atoms, 6 k-points, bands at 1 k-point): 27 min on 32 vCPUs (Intel Xeon).", "Together these used 20 vCPU-hours."]}}